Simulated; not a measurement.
{"formula": "NbFe4Ru", "space_group": "F-43m", "property": "plasma frequency and Fermi velocity", "method": {"name": "r²SCAN", "program": "The DFT code and BoltzTraP2 26.3.1", "known_error": "In our tests on 28 metals, its plasma frequencies missed the measured ones by 13% in the median and were mostly too high, most of all in the magnets Fe and FeSn, at 1.7 and 2.6 times the measured."}, "notes": ["BoltzTraP2 interpolated the bands from 104 irreducible k-points. The sums over the Fermi surface are at 300 K, without spin–orbit coupling. The plasma frequency is Drude's, unscreened. All electrons are taken to have one mean free path λ, which isn't calculated. Correlations that make electrons heavier are left out.", "These are the figures of the magnetic order that is given, and can change much with that order.", "The remaining notes are on the crystal's structure and ground state.", "r²SCAN puts the magnetic metals Cr, Fe and Co too low in energy beside many of their compounds, so one that has been made can seem unstable, most of all where that element is among its competing phases.", "r²SCAN can give a metal moments that are too large, or that the real one lacks, and can choose the wrong order."], "caution": "The crystal's structure or ground state is in some doubt; see the notes after the results.", "values": {"plasma_frequency_eV": 3.32, "rms_fermi_velocity_1e5_m_per_s": 2.72, "resistivity_times_mean_free_path_1e-16_ohm_m2": 13.4, "spin_polarisation_of_current_percent": 13}, "structure": {"cell": {"a": 6.812}, "sites": [["Nb", "4a", 0, 0, 0], ["Fe", "16e", 0.6248, 0.6248, 0.6248], ["Ru", "4c", 0.25, 0.25, 0.25]], "relaxed_in": "r²SCAN", "starting_structure": "a calculated one from the Alexandria database"}, "ground_state": {"method": "r²SCAN", "program": "dft", "energy_above_hull_meV_per_atom": 70, "magnetic_order": "ferrimagnetic"}, "notes_on_the_results": {"notes": ["The mean plasma frequency is 2.50 eV for the majority spin and 2.19 eV for the minority spin, which add in squares. In these sums the two spins have 0.22 and 0.53 states per eV and atom, with root-mean-square velocities of 3.79 and 2.13 × 10⁵ m/s. With one relaxation time, the current's spin polarisation is 13%, in favour of the majority spin.", "The remaining notes are on the crystal's structure and ground state.", "The ground state leaves out spin–orbit coupling, which is strong on Ru, and can change or remove the moments, and with them the order and any gap."]}, "run_times": {"this_property": ["r²SCAN single point with band energies, 2 runs (6 atoms, 10×10×10 k-mesh, spin-polarised): 20 s (bands at 45 k-points) and 26 s (bands at 104 k-points) on 4 vCPUs (AMD EPYC).", "r²SCAN single point with band energies (6 atoms, 10×10×10 k-mesh, bands at 320 k-points, spin-polarised): 22 s on 16 vCPUs (AMD EPYC).", "BoltzTraP2, band interpolation and Boltzmann transport, 2 runs (6 atoms): 9 s (8 bands, 45 irreducible k-points) and 10 s (9 bands, 104 irreducible k-points) on 4 vCPUs (Intel Xeon).", "Together these used 10 vCPU-minutes."]}}